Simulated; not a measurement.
{"formula": "Na2SrEuF8", "space_group": "I-4m2", "property": "refractive index and optical absorption", "method": {"name": "r²SCAN by independent particles, moved to HSE06's gap, without excitons, local fields, phonons or spin–orbit coupling", "program": "dft", "known_error": "We have no test on magnets, and in our tests on 54 other crystals with direct gaps over 1.2 eV, it missed the refractive index measured below the gap by 3% on average."}, "notes": ["Spin–orbit coupling, which is left out, splits a partly filled f shell, and may change the gap and this spectrum markedly.", "The onsets share the error of HSE06's gap. We have no test on trivalent europium, whose empty 4f level may set the gap, and in our tests on three chalcogenides of divalent europium, whose gaps start from 4f levels, HSE06 was 1 to 1.5 eV narrower than the measured gap.", "Coordinates of k are in the reciprocal axes of the conventional cell.", "The remaining notes are on the crystal's structure and ground state.", "r²SCAN puts Eu's filled 4f levels too high, which narrows the gap of a compound of divalent Eu or closes it, and its volume can be 5% too small. It also binds trivalent Eu too weakly, by about 0.6 eV for each Eu atom beyond its usual error, in our test against measurement.", "Beside the open 4f shell of trivalent Ce, Eu or Yb, the gap in r²SCAN usually opens at the 4f levels, and was 4 to 8 times too narrow in our tests on five oxides.", "r²SCAN can choose the wrong magnetic order, or give one to a crystal that really has none."], "caution": "Some of these results are doubtful; see the notes after them.", "structure": {"cell": {"a": 5.5, "c": 11.174}, "sites": [["Na", "2a", 0, 0, 0], ["Na", "2c", 0, 0.5, 0.25], ["Sr", "2b", 0, 0, 0.5], ["Eu", "2d", 0, 0.5, 0.75], ["F", "16j", 0.2342, 0.2613, 0.8679]], "relaxed_in": "r²SCAN", "starting_structure": "a calculated one from the Alexandria database"}, "values": {"refractive_index_at_long_wavelengths": 2.2, "electronic_permittivity": 4.85, "refractive_index_at_589_nm": 1.38, "refractive_index_at_589_nm_by_polarisation": {"across c": 1.35, "along c": 1.44}, "birefringence_at_long_wavelengths": 0.373, "birefringence_at_589_nm": 0.307, "abbe_number": null, "onset_of_direct_absorption_at_1_per_μm_eV": 0.79, "onset_above_band_gap_eV": 0.25, "onset_of_direct_absorption_at_10_per_μm_eV": 0.86, "direct_absorption_at_589_nm_per_μm": 9.5, "efficiency_of_an_ideal_solar_cell_0.5_μm_thick_by_direct_absorption_percent": 14.6}, "ground_state": {"method": "r²SCAN", "program": "dft", "energy_above_hull_meV_per_atom": 16, "magnetic_order": "ferromagnetic", "kind_of_order_is_decided_in_this_method": false}, "notes_on_the_results": {"notes": ["Every transition is moved up by 0.50 eV, which makes the least direct gap 0.71 eV, as in HSE06. The band gap in HSE06 is 0.54 eV, and without phonons nothing is absorbed between the two.", "The transition across r²SCAN's least direct gap, at the zone-boundary point k = (0.5, 0.5, 0), is forbidden or nearly so: its Kane energy 2|p|²/m is under 0.01 eV. No transition at that point up to 3.0 eV higher has a mean Kane energy of 1 eV.", "The polarisations' onsets lie close together: their spread, from where one reaches 1 per μm to where all do, is 0.03 eV.", "Up to 8 eV, the mean ε₂, smoothed by 0.1 eV, has peaks of 7.1 at 0.9 eV, 2.2 at 3.1 eV, 0.30 at 6.2 eV and 0.27 at 7.4 eV.", "Light of 589 nm lies above the direct gap, so the index there is the real part of a complex one, which we haven't tested and which can change fast with the wavelength. The mean index rises by 0.2307 from 656 to 486 nm, for an Abbe number of 1.6, which doesn't count, since the crystal absorbs at or near those wavelengths.", "Sunlight (AM1.5G) offers 65.1 mA/cm² above the band gap of 0.54 eV, of which a film 500 nm thick on a mirror, with no reflection at its front, absorbs 57.0 by direct transitions. With only the radiative loss of a perfect absorber with that gap, a film's efficiency would be 14.6%. That is as uncertain as the absorption near the edge.", "The shift exceeds the gap that it corrects, so the strength of the absorption near the edge is uncertain. Where that absorption is strong, the index is uncertain too, even at long wavelengths. In a magnet one shift for all transitions is crude, and those within an ion's own shell, which colour many such crystals, are missing. Its magnetic order, with its orbitals, has less symmetry than the given structure, and so adds to any difference between polarisations. Domains, or warmth, would average that part out. r²SCAN misplaces the f levels of Eu, so the transitions from or to them are unreliable.", "The order of its spins splits polarisations that the given structure makes alike, so the spread of the onsets is unsure, and the birefringence may owe something to that order.", "The remaining notes are on the crystal's structure and ground state.", "Its Eu has a moment of about 6 μB, which marks it as trivalent, or nearly so. The real trivalent ion has no moment in its ground state, since its orbital moment, which is left out here, cancels its spin. r²SCAN also puts its one empty majority-spin 4f level at or just above the Fermi level, which closes any real gap or makes it far too narrow.", "The magnetic order is undecided, since the lowest states are too close to rank with confidence.", "A distortion to a lower symmetry shifts atoms by up to 0.03 Å, which is averaged out in the structure that is given."]}, "run_times": {"this_property": ["HSE06 single point with band energies, 3 runs (12 atoms, 45 k-points, bands at 4 k-points, spin-polarised): 63 to 70 s each on 16 vCPUs (Intel Xeon), summing to 3.4 min.", "PBEsol+U single point, 2 runs (12 atoms, 16 k-points, spin-polarised): 14 s each on 4 vCPUs (Intel Xeon).", "PBEsol+U search for the lowest filling of the orbitals (12 atoms, 16 k-points, spin-polarised, light settings): 64 s on 4 vCPUs (Intel Xeon).", "r²SCAN single point with independent-particle optics (12 atoms, 600 k-points, 107 bands, k·p interpolation between the k-points, spin-polarised): 2.1 min on 16 vCPUs (Intel Xeon).", "r²SCAN single point with independent-particle optics (12 atoms, 600 k-points, 1 k-point for the optics, 32 empty bands, spin-polarised): 2.1 min on 16 vCPUs (Intel Xeon).", "Together these used 2.1 vCPU-hours."]}}